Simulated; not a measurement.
{"material": "amorphous SiO₂/largely crystalline HfO₂ with an oxide layer of 50% Mg and 50% Sr, at 10.9×10¹⁴ cations/cm²", "family": "thinner and thicker dipole layers between amorphous silica and largely crystalline hafnia", "design": {"dopant": "Mg", "codopant": "Sr", "share": 50, "cations": 12}, "added_cations_1e14_per_cm2": {"Mg": 5.44, "Sr": 5.44}, "method": "Learned potentials made this structure. NEP89 quenched the two films, and PET-MAD relaxed them, and then, with every mass set to 25 u, melted the middle of the stack at 5000 K, held it at 3200 K for 4.5 ps, cooled it to 1400 K in 9 ps and then to 100 K, and relaxed it. r²SCAN at 500 eV (PAW, Γ point, dipole correction) then relaxed it for up to 12 steps, towards 0.12 eV/Å. Atoms tagged 0 stayed where the potentials put them, and those tagged 2 moved as one body. The undoped stacks' and crystalline oxides' values were calculated beforehand in the DFT code, with the same PAW files. A threshold shift is the vacuum step of a blank, which is the same stack with a layer of HfO₂, less this stack's. The blank's layer has as many cations as this one. What HSE06 adds to the blank is taken from a blank with eight. No cell was tested for whether bonds still join the silica to the hafnia.", "check_against_measurements": "At this dose the method failed its check. With La, Al and Y, mean shifts from the blank were 0.37 V off, where predicting no shift gives 0.29, though the three came out in the measured order. From the stack with no layer, which wasn't the check's zero, they were 0.20 V off. The measured values were interpolated or scaled from other doses, and the other elements and quantities are unchecked at this one. Measured with Mg alone, in other stacks: −0.2 V (Ritzenthaler et al., ICICDT 2015) and −0.5 V (Sato et al., VLSI Symposium 2008), both at unknown doses. Measured with Sr alone, in other stacks: the most negative of five caps of unknown dose (Kirsch et al., Applied Physics Letters, 2008), whose shifts were 0.25 to 0.6 V in size (Sivasubramani et al., VLSI Symposium 2007).", "limits": "There is no silicon channel, gate metal or fixed charge, and the layer was put at the interface by hand. The potentials have no explicit long-range electrostatics. PET-MAD's energies favour large dipoles more than r²SCAN's do, so it probably exaggerates differences between layers. The slab's free faces can set its gap. The melt's height is fixed by an assumed volume for each oxide, which the added thickness mostly repeats.", "note": "This is one small glass. Its step scatters from glass to glass by 0.6 to 1.2 V, depending on the layer, so only the mean of many is a prediction. A state's shares are as the DFT code divides it among the atoms, and another division would give other shares.", "zero_of_the_shifts": "The blank only adds HfO₂ to HfO₂, which should shift nothing, yet its vacuum step lies 0.41 ± 0.05 V from that of the stack with no layer, for an unknown cause. So the zero of these shifts is unsure by about that much, and those from the blank were mostly more negative than the measured ones.", "threshold_shift_of_all_cells_V": {"mean": -1.234, "standard_error": 0.091, "cells": 128, "mean_from_the_stack_with_no_layer": -0.824}, "r2SCAN": {"vacuum_step_hafnia_less_silica_eV": -0.261, "slab_gap_eV": 4.384, "highest_filled_state_shares": {"O": 0.95, "Si": 0.0, "Hf": 0.04, "Sr": 0.0, "Mg": 0.0}, "lowest_empty_state_shares": {"O": 0.68, "Si": 0.19, "Hf": 0.01, "Sr": 0.07, "Mg": 0.04}, "threshold_shift_V": -0.787, "largest_force_left_eV_per_angstrom": 0.088, "dopants": {"Mg": {"effective_coordination_number": 4.12, "oxygen_bond_angstrom": 2.008, "share_of_its_oxygens_on_Si": 0.65, "share_of_its_oxygens_on_Hf": 0.52}, "Sr": {"effective_coordination_number": 5.14, "oxygen_bond_angstrom": 2.537, "share_of_its_oxygens_on_Si": 0.67, "share_of_its_oxygens_on_Hf": 0.4}}, "Si_O_Si_bridges": 37, "oxygens_on_one_Si": 22, "O_O_bonds": 0}, "structure_from_the_learned_potentials": {"cell_angstrom": [10.5, 10.5, 30.0], "elements": "O O Si O O Si O O O O Si Si O Si O O Si Si Si O Si O O O Si Si O O O O Si Si O O O O Si O O O O O Si O Si Si O Si O O O O Si O O O O O O O O Si O Si Si Si O O Si O O O O O Hf O O O O O O Hf Hf Hf Hf O Hf Hf O O O O O O O Hf O Hf O O O O O O Hf O Hf Hf O O Hf O Hf O O O O O Hf Hf Hf O O Hf O O O Hf O O O Hf Hf O O Hf O O O O Hf Hf O O O O Sr O Mg O Sr Sr Mg O Sr Sr Mg Sr Mg O O O Mg O Mg O O O", "tags": "100111001101111001110010100101000110100000010100001100010110011111110101211221212111122111112222212112211222112221221111111122221112212212112222111111111111111111111111", "positions_angstrom": [[0.556, 1.589, 10.256], [4.109, 6.675, 7.602], [1.584, 4.051, 8.125], [8.145, 9.659, 13.908], [4.667, 5.268, 11.368], [1.734, 2.565, 10.588], [2.352, 7.379, 5.849], [8.678, 5.124, 7.742], [5.457, 0.64, 10.14], [8.795, 3.549, 9.823], [1.629, 8.667, 6.569], [7.286, 6.391, 12.934], [1.201, 5.892, 13.4], [1.747, 8.692, 9.812], [8.132, 9.066, 16.744], [1.655, 8.47, 8.196], [7.398, 9.168, 8.658], [1.911, 7.005, 14.352], [8.049, 7.703, 17.491], [8.507, 6.372, 16.707], [3.836, 0.393, 6.427], [2.869, 3.189, 7.657], [1.26, 2.687, 14.661], [0.127, 3.354, 7.961], [1.664, 1.654, 13.494], [7.943, 5.652, 6.378], [7.91, 9.407, 5.558], [0.36, 9.13, 10.507], [6.96, 10.434, 7.738], [2.135, 7.294, 10.482], [5.672, 6.67, 8.022], [6.789, 10.482, 6.117], [5.194, 10.15, 5.877], [3.237, 1.901, 10.314], [6.09, 10.269, 12.393], [5.534, 3.272, 6.783], [6.656, 9.268, 13.626], [0.074, 8.82, 6.081], [6.182, 8.06, 8.717], [6.534, 6.389, 6.69], [7.602, 4.289, 5.506], [2.514, 9.981, 6.175], [3.943, 3.288, 6.428], [3.097, 9.72, 10.086], [9.007, 8.393, 6.284], [6.77, 0.276, 11.017], [3.984, 0.674, 8.032], [2.973, 6.073, 6.596], [8.116, 2.613, 7.409], [3.692, 1.853, 5.673], [9.118, 3.591, 12.394], [1.708, 4.02, 9.787], [9.042, 3.619, 8.257], [3.614, 4.779, 5.774], [7.008, 1.477, 5.473], [1.827, 2.845, 12.225], [8.846, 6.849, 5.731], [3.125, 0.984, 13.688], [7.24, 5.955, 11.323], [8.65, 8.45, 7.882], [5.913, 5.393, 8.99], [3.9, 0.587, 9.636], [7.953, 1.396, 11.261], [8.179, 3.056, 11.242], [5.842, 4.757, 15.396], [6.048, 5.044, 10.624], [6.675, 7.532, 18.392], [6.571, 3.524, 11.079], [7.038, 2.917, 6.243], [7.631, 9.637, 10.186], [1.665, 5.462, 7.347], [6.623, 4.216, 18.689], [0.404, 6.0, 24.521], [9.362, 4.432, 18.896], [2.921, 0.752, 20.326], [8.044, 7.741, 22.512], [5.324, 0.746, 22.707], [9.946, 4.705, 15.342], [8.088, 2.489, 24.466], [3.707, 9.508, 20.724], [0.398, 2.5, 24.526], [10.391, 9.57, 19.111], [7.7, 7.817, 20.477], [2.833, 4.349, 20.389], [8.779, 4.216, 16.79], [0.397, 9.502, 24.527], [6.796, 4.24, 24.094], [0.104, 6.185, 19.36], [9.111, 0.636, 18.904], [3.005, 8.023, 13.661], [2.781, 6.416, 15.629], [5.48, 5.966, 16.475], [8.044, 4.238, 22.508], [8.088, 9.486, 24.472], [5.323, 4.245, 22.704], [1.546, 7.751, 24.098], [0.074, 0.748, 22.71], [1.963, 7.843, 17.207], [2.794, 7.757, 22.511], [3.928, 2.542, 20.856], [9.851, 2.549, 17.155], [8.044, 0.737, 22.514], [5.323, 7.749, 22.706], [9.206, 2.547, 20.783], [5.358, 2.595, 19.163], [0.071, 7.75, 22.711], [4.208, 2.496, 22.993], [6.794, 7.741, 24.097], [3.729, 7.31, 18.462], [4.034, 4.264, 18.672], [1.544, 0.75, 24.101], [8.093, 5.985, 24.467], [9.459, 2.495, 22.995], [6.646, 2.589, 20.733], [5.647, 2.494, 24.521], [2.84, 9.502, 24.471], [7.064, 3.824, 15.918], [3.906, 1.161, 18.676], [7.836, 4.336, 20.386], [10.311, 2.362, 19.067], [5.241, 5.969, 18.804], [0.65, 9.419, 17.294], [6.547, 1.115, 18.668], [7.679, 0.743, 20.334], [2.795, 4.248, 22.508], [2.845, 6.0, 24.462], [2.842, 2.504, 24.47], [9.461, 5.994, 22.995], [4.11, 5.95, 20.748], [0.999, 6.016, 17.618], [6.645, 6.058, 20.441], [9.457, 9.497, 22.998], [6.793, 0.74, 24.098], [6.66, 9.491, 20.377], [5.651, 5.994, 24.518], [4.212, 5.997, 22.989], [9.149, 6.04, 20.9], [0.073, 4.245, 22.71], [1.232, 8.033, 19.399], [3.404, 8.984, 16.359], [1.549, 4.248, 24.096], [4.207, 9.498, 22.996], [5.646, 9.494, 24.524], [2.794, 0.754, 22.514], [6.45, 7.797, 12.864], [9.227, 9.397, 20.889], [10.47, 6.596, 11.362], [4.524, 3.92, 15.02], [2.897, 7.608, 20.453], [9.106, 7.752, 18.849], [2.297, 4.104, 16.443], [4.174, 7.645, 11.582], [0.114, 4.015, 13.672], [5.473, 9.189, 14.741], [9.772, 10.371, 15.436], [4.381, 3.179, 12.753], [4.516, 7.481, 15.555], [5.226, 9.636, 18.113], [9.659, 6.613, 15.052], [1.479, 5.765, 20.63], [0.484, 0.605, 13.17], [1.562, 3.246, 19.294], [3.568, 9.803, 14.552], [0.736, 7.814, 15.191], [10.286, 0.263, 11.377], [8.814, 6.613, 13.302], [6.407, 5.457, 13.956], [1.037, 0.628, 19.729]]}, "structure_after_r2SCAN": {"cell_angstrom": [10.5, 10.5, 30.0], "elements": "O O Si O O Si O O O O Si Si O Si O O Si Si Si O Si O O O Si Si O O O O Si Si O O O O Si O O O O O Si O Si Si O Si O O O O Si O O O O O O O O Si O Si Si Si O O Si O O O O O Hf O O O O O O Hf Hf Hf Hf O Hf Hf O O O O O O O Hf O Hf O O O O O O Hf O Hf Hf O O Hf O Hf O O O O O Hf Hf Hf O O Hf O O O Hf O O O Hf Hf O O Hf O O O O Hf Hf O O O O Sr O Mg O Sr Sr Mg O Sr Sr Mg Sr Mg O O O Mg O Mg O O O", "tags": "100111001101111001110010100101000110100000010100001100010110011111110101211221212111122111112222212112211222112221221111111122221112212212112222111111111111111111111111", "positions_angstrom": [[0.557, 1.597, 10.29], [4.109, 6.675, 7.602], [1.584, 4.051, 8.125], [8.263, 9.925, 13.722], [4.664, 5.262, 11.321], [1.72, 2.601, 10.588], [2.352, 7.379, 5.849], [8.678, 5.124, 7.742], [5.485, 0.76, 10.094], [8.832, 3.61, 9.82], [1.629, 8.667, 6.569], [7.384, 6.585, 12.775], [1.382, 5.988, 13.196], [1.83, 8.726, 9.804], [8.025, 9.442, 16.537], [1.655, 8.47, 8.196], [7.398, 9.168, 8.658], [2.09, 7.13, 14.114], [8.1, 8.025, 17.19], [8.557, 6.728, 16.351], [3.836, 0.393, 6.427], [2.869, 3.189, 7.657], [1.352, 2.821, 14.639], [0.127, 3.354, 7.961], [1.722, 1.781, 13.475], [7.943, 5.652, 6.378], [7.91, 9.407, 5.558], [0.45, 9.127, 10.531], [6.96, 10.434, 7.738], [2.282, 7.323, 10.408], [5.672, 6.67, 8.022], [6.789, 10.482, 6.117], [5.194, 10.15, 5.877], [3.23, 1.957, 10.297], [6.089, 10.442, 12.356], [5.534, 3.272, 6.783], [6.77, 9.469, 13.553], [0.074, 8.82, 6.081], [6.182, 8.06, 8.717], [6.534, 6.389, 6.69], [7.602, 4.289, 5.506], [2.514, 9.981, 6.175], [3.943, 3.288, 6.428], [3.148, 9.777, 10.076], [9.007, 8.393, 6.284], [6.792, 0.373, 10.972], [3.984, 0.674, 8.032], [2.973, 6.073, 6.596], [8.116, 2.613, 7.409], [3.692, 1.853, 5.673], [9.201, 3.629, 12.378], [1.69, 4.054, 9.777], [9.042, 3.619, 8.257], [3.614, 4.779, 5.774], [7.008, 1.477, 5.473], [1.816, 2.966, 12.197], [8.846, 6.849, 5.731], [3.206, 1.15, 13.55], [7.192, 6.131, 11.19], [8.65, 8.45, 7.882], [5.913, 5.393, 8.99], [3.922, 0.654, 9.632], [7.991, 1.462, 11.198], [8.244, 3.106, 11.243], [5.934, 4.936, 15.18], [6.065, 5.083, 10.615], [6.74, 7.79, 18.088], [6.651, 3.611, 11.112], [7.038, 2.917, 6.243], [7.606, 9.673, 10.176], [1.665, 5.462, 7.347], [6.736, 4.513, 18.368], [0.45, 6.288, 24.182], [9.452, 4.728, 18.592], [3.054, 1.009, 19.978], [8.091, 8.029, 22.174], [5.37, 1.034, 22.369], [10.032, 4.964, 15.105], [8.135, 2.777, 24.128], [3.789, 9.775, 20.427], [0.445, 2.788, 24.187], [10.497, 9.861, 18.824], [7.751, 8.113, 20.144], [2.901, 4.628, 20.056], [8.842, 4.526, 16.534], [0.443, 9.79, 24.189], [6.843, 4.528, 23.755], [0.174, 6.484, 19.056], [9.229, 0.916, 18.564], [3.193, 8.144, 13.427], [2.93, 6.585, 15.418], [5.597, 6.149, 16.245], [8.091, 4.526, 22.17], [8.135, 9.774, 24.134], [5.37, 4.533, 22.365], [1.593, 8.039, 23.76], [0.12, 1.036, 22.371], [1.988, 8.113, 16.892], [2.84, 8.045, 22.173], [3.993, 2.82, 20.512], [9.831, 2.812, 16.852], [8.091, 1.025, 22.175], [5.37, 8.037, 22.367], [9.289, 2.834, 20.444], [5.466, 2.883, 18.829], [0.118, 8.038, 22.373], [4.255, 2.784, 22.654], [6.841, 8.029, 23.758], [3.801, 7.537, 18.116], [4.13, 4.528, 18.353], [1.591, 1.038, 23.763], [8.14, 6.273, 24.128], [9.506, 2.783, 22.657], [6.715, 2.863, 20.41], [5.694, 2.782, 24.182], [2.886, 9.79, 24.133], [7.165, 3.997, 15.66], [4.058, 1.412, 18.34], [7.905, 4.638, 20.068], [10.399, 2.653, 18.745], [5.316, 6.25, 18.503], [0.609, 9.664, 16.957], [6.713, 1.471, 18.281], [7.774, 1.035, 19.982], [2.841, 4.536, 22.169], [2.891, 6.288, 24.124], [2.888, 2.792, 24.131], [9.508, 6.282, 22.656], [4.171, 6.218, 20.421], [1.022, 6.286, 17.305], [6.709, 6.343, 20.15], [9.504, 9.785, 22.66], [6.84, 1.028, 23.76], [6.743, 9.805, 19.983], [5.697, 6.282, 24.179], [4.258, 6.285, 22.651], [9.209, 6.344, 20.564], [0.12, 4.533, 22.371], [1.33, 8.325, 19.068], [3.441, 9.228, 16.091], [1.596, 4.536, 23.758], [4.254, 9.786, 22.658], [5.693, 9.782, 24.186], [2.841, 1.042, 22.176], [6.585, 8.008, 12.781], [9.289, 9.684, 20.55], [10.63, 6.569, 11.185], [4.619, 4.081, 14.85], [3.0, 7.894, 20.107], [9.176, 8.057, 18.515], [2.44, 4.329, 16.316], [4.36, 7.67, 11.414], [0.275, 4.15, 13.544], [5.617, 9.385, 14.698], [9.627, 10.961, 15.409], [4.441, 3.202, 12.662], [4.606, 7.668, 15.419], [5.493, 9.999, 17.554], [9.804, 6.871, 14.781], [1.551, 6.043, 20.306], [0.55, 0.722, 13.198], [1.64, 3.583, 18.877], [3.666, 9.939, 14.294], [0.918, 7.972, 14.905], [10.358, 0.234, 11.453], [8.939, 6.768, 13.04], [6.498, 5.644, 13.763], [1.167, 0.938, 19.369]]}, "run_times": ["melt and quench of 2 cells with the learned potential PET-MAD, 64 runs (168 atoms): 3,238 to 5,884 s each on 4 vCPUs (AMD EPYC, Intel Xeon).", "r²SCAN relaxation, 128 runs (168 atoms): 125 to 979 s each on 16 vCPUs (AMD EPYC, Intel Xeon).", "HSE06 single point, 4 runs (168 atoms): 448 to 914 s each on 16 vCPUs (AMD EPYC, Intel Xeon)."]}